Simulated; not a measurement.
{"formula": "Ag3Mn(IO3)6", "space_group": "P-1", "property": "magnetocrystalline anisotropy and orbital moments", "method": {"name": "r²SCAN with spin–orbit coupling, in the projected form, by second variation", "program": "dft", "known_error": "Our tests hardly cover such a crystal, and so don't give its error. r²SCAN has no unique form for spins that can tilt. On 60 random magnets with small cells, in the DFT code but with older PAW data and coarser k-meshes, the spin–orbit part in its multicollinear form, which we trust less, differed from the projected form's by a median of 21%, and had the other sign for 6. In the projected form, second variation came within 10% of self-consistent runs for 56 of the 58 of those that had both."}, "notes": ["These values belong to the calculated collinear order, which may well not be the real one, and another order would have others.", "None of the insulators with first-row d³ or high-spin d⁵ ions that we set against measurement had a measured anisotropy over 0.3 meV per magnetic atom. Where the calculated one was larger, PBE and r²SCAN have differed by as much as a factor of two or three.", "The anisotropy is for 0 K, and includes the dipolar energy. We haven't tested the orbital moments against measurements.", "The remaining notes are on the crystal's structure and ground state.", "r²SCAN can choose the wrong magnetic order, or give one to a crystal that really has none."], "caution": "Some of these results are doubtful; see the notes after them.", "values": {"anisotropy_constant_MJ_per_m3": 0.28, "anisotropy_energy_meV_per_magnetic_atom": 0.73, "easy_axis": "[−0.30 1 0.02]", "hard_axis": "[1 0.12 0.06]", "direction_is_clear_of_the_known_error": null, "spin_magnetisation_T": 0.11, "orbital_moments_μB": {"spins along [−0.30 1 0.02]": {"Mn": -0.023}, "spins along [−0.50 −0.41 1]": {"Mn": -0.006}}}, "structure": {"cell": {"a": 6.612, "b": 6.886, "c": 10.017, "alpha": 73.5, "beta": 72.42, "gamma": 81.81}, "sites": [["Ag", "1a", 0, 0, 0], ["Ag", "2i", 0.4274, 0.0394, 0.2037], ["Mn", "1h", 0.5, 0.5, 0.5], ["I", "2i", 0.1312, 0.5467, 0.2972], ["I", "2i", 0.1978, 0.9709, 0.602], ["I", "2i", 0.2774, 0.428, 0.8877], ["O", "2i", 0.0007, 0.6296, 0.0863], ["O", "2i", 0.0372, 0.1628, 0.3679], ["O", "2i", 0.1512, 0.8182, 0.2552], ["O", "2i", 0.2449, 0.4627, 0.4575], ["O", "2i", 0.2541, 0.8563, 0.7764], ["O", "2i", 0.349, 0.1693, 0.9715], ["O", "2i", 0.3504, 0.399, 0.7003], ["O", "2i", 0.3672, 0.472, 0.1665], ["O", "2i", 0.398, 0.8266, 0.4903]], "relaxed_in": "r²SCAN", "starting_structure": "a measured one from the Crystallography Open Database"}, "ground_state": {"method": "r²SCAN", "program": "dft", "energy_above_hull_meV_per_atom": 10, "magnetic_order": "ferromagnetic", "kind_of_order_is_decided_in_this_method": false}, "notes_on_the_results": {"notes": ["These values may be far off, even in sign, since it is an insulator whose Mn has 4 of one spin's d orbitals, and none of the other's, over 80% full.", "Spin–orbit coupling is added to the collinear state by second variation. In r²SCAN the spin moments within atomic spheres are Mn 3.30 μB. Without spin–orbit coupling, and on a rough k-mesh, the gap is about 1.2 eV.", "The easiest direction comes out as [−0.30 1 0.02]. Spins along [−0.50 −0.41 1] cost 0.73 meV per magnetic atom more, and along [1 0.12 0.06], the hardest, 0.83. The barrier between the first two is K = 0.282 MJ/m³.", "In meV per magnetic atom, the energy along [−0.50 −0.41 1] less that along [−0.30 1 0.02] is made of +0.73 from spin–orbit coupling in second variation and +0.00 from the dipolar fields between the atoms (without a sample's shape). Half the change in each element's spin–orbit energy is Ag +0.00, Mn +0.68, I +0.06, O −0.02. That splits what two elements cause together equally between them, and would add up to the first part if second order were exact.", "Orbital moments are means over a site's atoms, projected on orthogonalised (Löwdin) atomic orbitals, in second variation, and positive where parallel to the atom's spin.", "The anisotropy field 2|K|/M would be 6.3 T and the hardness 5.31, but no field, magnetic hardness or energy product is given as a value where μ₀M is under 0.2 T.", "The dipolar part is summed over the spin density of the run without spin–orbit coupling. It leaves out each atom's field on itself, taking an atom to be all the points that lie nearest to it. With touching spheres as the atoms, it would be +0.02 meV per magnetic atom, in place of +0.00.", "In its projected form, r²SCAN sees the spin density only along the direction that is being tested, so a tilt of the spins away from that direction has no exchange field.", "The finest k-mesh has 192 points, with a smearing of 0.05 eV. The directions are compared by their free energies at that smearing. The PAW data and the cutoff, of 594 eV, are the defaults of the DFT code.", "The remaining notes are on the crystal's structure and ground state.", "The magnetic order is undecided, since the lowest states are too close to rank with confidence.", "Without a U, the gap in r²SCAN of a compound with moments on an open d shell can be several times too narrow."]}, "run_times": {"this_property": ["r²SCAN single point (28 atoms, 24 k-points, spin-polarised): 22 s on 8 vCPUs (Intel Xeon).", "NumPy and SciPy, dipolar sum over the spin density: 19 s on 8 vCPUs (Intel Xeon).", "r²SCAN single point with force-theorem magnetic anisotropy, continued from the converged state, 2 runs (28 atoms, 24 k-points, spin-polarised): 73 s and 3.7 min (192-point k-mesh for the non-self-consistent bands) on 8 vCPUs (Intel Xeon).", "Together these used 45 vCPU-minutes."]}}